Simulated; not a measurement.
{"formula": "Sc6Rh2Zn", "space_group": "Immm", "property": "magnetic ground state among collinear orders", "method": {"name": "r²SCAN", "program": "dft", "known_error": "On metals with no moment on V to Ni or in an f shell in our tests, it told rightly whether a magnet has a net moment or is an antiferromagnet in 4 of 7, gave moments to 7 of 18 that have no magnetic order, and made weak magnets' moments several times too large. Its competing phases and elements may have used any of our builds. Put on one zero, their energies agreed within 0.13 meV per atom in nine of ten, but about one magnetic run in fifty ended in another state."}, "structure": {"cell": {"a": 8.777, "b": 8.732, "c": 9.583}, "sites": [["Sc", "8l", 0, 0.2016, 0.1711], ["Sc", "8m", 0.3044, 0, 0.2407], ["Sc", "8n", 0.3203, 0.2806, 0], ["Rh", "4e", 0.1667, 0, 0], ["Rh", "4i", 0, 0, 0.3625], ["Zn", "2b", 0, 0.5, 0.5], ["Zn", "2d", 0.5, 0, 0.5]], "relaxed_in": "r²SCAN", "starting_structure": "a calculated one from the Alexandria database"}, "values": {"magnetic_order": "none", "kind_of_order_is_decided_in_this_method": true, "net_moment_μB_per_formula_unit": 0.0}, "ground_state": {"method": "r²SCAN", "program": "dft", "energy_above_hull_meV_per_atom": 34}, "notes_on_the_results": {"notes": ["No lower state came from starting with parallel or opposed spins."]}}